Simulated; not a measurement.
{"formula": "Rh2Sb", "space_group": "Pnma", "property": "phonon-limited electrical resistivity", "method": {"name": "Harmonic phonons and their coupling to the electrons by linear response in PBEsol, with spin–orbit coupling, and then the Boltzmann equation, whose result our own script scales to the converged plasma energy", "program": "dft", "known_error": "In our tests on 16 heavy metals it gave 0.6 to 1.3 times the measured resistivities, and typically 0.85 times."}, "notes": ["The mesh of phonons stands for a supercell 12 Å wide. The electrons' smearing of 0.4 eV, with which the phonons were calculated, can hide a weak charge-density wave. For the sums over the Fermi surface, the phonons and their coupling were interpolated onto a much denser mesh.", "The resistivity that is given without an axis is the inverse of the conductivity's mean over directions, the mean free path is a mean too, and the plasma energy a root mean square.", "The mean free path isn't scaled to the converged plasma energy, and its convergence with the mesh for the Fermi surface wasn't checked. With an eighth of the points on the mesh for the Fermi surface, the resistivity comes out within 1%, and the wire's differs by under 1%. The full mesh's density of states is within 3% of the converged one. The phonons' own mesh wasn't refined. At q = (0, 0, 0.5), q = (0, 0.5, 0.5), q = (0.5, 0, 0.5) and q = (0.5, 0.5, 0.5) in the reciprocal axes of the cell that is given, where a distortion would double the primitive cell, the phonons are merely interpolated, so an instability there could be missed.", "In our tests on 19 superconductors, which were without spin–orbit coupling, λ in PBEsol missed the value inferred from experiment by a factor of 1.4 on average.", "It's in PBEsol since we don't run r²SCAN's linear response with spin–orbit coupling."], "caution": "Some of these results are doubtful; see the notes after them.", "structure": {"cell": {"a": 5.803, "b": 4.171, "c": 7.971}, "sites": [["Rh", "4c", 0.04, 0.25, 0.1987], ["Rh", "4c", 0.1583, 0.25, 0.5691], ["Sb", "4c", 0.2171, 0.25, 0.8917]], "relaxed_in": "r²SCAN", "starting_structure": "a measured one from the Crystallography Open Database"}, "values": {"resistivity_300K_microohm_cm": 68, "resistivity_by_axis_300K_microohm_cm": {"a": 88, "b": 79, "c": 50}, "resistivity_rise_300K_percent_per_K": 0.35, "resistivity_77K_microohm_cm": 12, "resistivity_of_8nm_wire_along_best_of_three_axes_300K_microohm_cm": 60, "current_weighted_mean_free_path_300K_nm": 3.4, "drude_lifetime_300K_fs": 12, "electronic_thermal_conductivity_by_wiedemann_franz_300K_W_per_m_K": 11, "plasma_energy_eV": 2.5, "plasma_energy_by_axis_eV": {"a": 2.1, "b": 2.3, "c": 2.9}, "root_mean_square_fermi_speed_1e6_m_per_s": 0.24, "states_of_both_spins_at_fermi_level_per_eV_per_atom": 0.62, "electron_phonon_coupling_lambda": 0.34, "transport_electron_phonon_coupling": 0.35, "phonon_energy_below_which_half_of_the_transport_coupling_lies_meV": 14, "phonon_energy_below_which_half_of_the_resistivity_at_77K_lies_meV": 12}, "ground_state": {"method": "r²SCAN", "program": "dft", "energy_above_hull_meV_per_atom": 4, "magnetic_order": "none"}, "notes_on_the_results": {"notes": ["The values aren't for the structure given, but for the one to which it relaxes again in PBEsol without spin–orbit coupling, where its volume is 2.1% smaller.", "In μΩ cm, the resistivity is 1207 times the transport coupling, λ_tr, over the square of the plasma energy in eV, times 0.97 for how fully 300 K excites the phonons, and times 1.01 for the rest: the current favours the states that scatter least, and the bands change within kT of the Fermi level. The rise with temperature and the value at 77 K are by Ziman's formula, which at 77 K lay 10 to 80% above the full Boltzmann equation in our tests.", "The wire is a square one along c, the best of three directions at right angles, whose walls scatter every electron diffusely. Wires in other directions may differ: in our two tests on cubic metals, they gave up to 7% more in NiAl, and about twice as much in ReO₃."]}, "run_times": {"this_property": ["PBEsol single point, 2 runs (12 atoms): 16 s (48 k-points) and 41 s (490 k-points) on 4 vCPUs (Intel Xeon).", "PBEsol relaxation (12 atoms, 210 k-points, 6 steps): 7 s on 16 vCPUs (AMD EPYC).", "PBEsol+SOC DFPT electron–phonon coupling with its ground state, Boltzmann resistivity and Eliashberg equations (12 atoms, 216 k-points, 8-point q-mesh, 4,096-point fine k- and q-mesh): 5.2 h on 60 vCPUs (Intel Xeon).", "Together these used 311 vCPU-hours."]}}